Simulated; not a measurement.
{"formula": "Mg2NF", "space_group": "I4_1/amd", "property": "shifts of the vibrations at Γ with pressure", "method": {"name": "harmonic modes at Γ, from force constants by perturbation theory in r²SCAN, in cells with 2% less and more volume, with the shape and atoms relaxed", "program": "The DFT code, with our own scripts for the modes and their slopes", "known_error": "In our tests on 14 insulators without moments, half of 62 measured slopes, all under 10 cm⁻¹ per GPa, were met within 0.4, and nine in ten within 1.1."}, "notes": ["A Grüneisen parameter is −d ln ν/d ln V, and a slope is that times the frequency over the bulk modulus, both at zero pressure and 0 K.", "In our tests, two codes' Grüneisen parameters differed by up to 0.15 for lines above 170 cm⁻¹, and mostly by up to 0.4 for those from 90 to 150, and none under 90 was compared. For a line near 90 cm⁻¹ that pressure softens fast, they were −5.9 and −4.4.", "Polar modes are taken at their transverse frequencies.", "The remaining notes are on the crystal's structure and ground state.", "The gap in r²SCAN is typically 20 to 30% too narrow, by our tests."], "values": {"highest_mode_slope_cm-1_per_GPa": 7.1, "highest_mode_gruneisen_parameter": 1.3, "least_gruneisen_parameter_of_modes_from_50_cm-1": -0.4, "modes": [{"frequency_cm-1": 118, "symmetry": "B1g", "allowed_in": "Raman", "gruneisen_parameter": -0.2, "slope_cm-1_per_GPa": -0.3, "kinetic_energy_and_motion": "F 94%"}, {"frequency_cm-1": 160, "symmetry": "A2u", "allowed_in": "infrared", "gruneisen_parameter": -0.4, "slope_cm-1_per_GPa": -0.6, "kinetic_energy_and_motion": "F 76%, Mg 21%"}, {"frequency_cm-1": 202, "symmetry": "Eg", "allowed_in": "Raman", "gruneisen_parameter": 0.96, "slope_cm-1_per_GPa": 1.8, "kinetic_energy_and_motion": "Mg 72%, F 24%"}, {"frequency_cm-1": 297, "symmetry": "Eg", "allowed_in": "Raman", "gruneisen_parameter": 2.56, "slope_cm-1_per_GPa": 7.1, "kinetic_energy_and_motion": "F 65%, Mg 32%; stretches Mg–F"}, {"frequency_cm-1": 312, "symmetry": "Eu", "allowed_in": "infrared", "gruneisen_parameter": 2.27, "slope_cm-1_per_GPa": 6.7, "kinetic_energy_and_motion": "F 66%, Mg 34%; stretches Mg–F"}, {"frequency_cm-1": 318, "symmetry": "B2u", "allowed_in": "neither Raman nor infrared", "gruneisen_parameter": 0.84, "slope_cm-1_per_GPa": 2.5, "kinetic_energy_and_motion": "Mg 100%"}, {"frequency_cm-1": 320, "symmetry": "A1g", "allowed_in": "Raman", "gruneisen_parameter": 1.02, "slope_cm-1_per_GPa": 3.1, "kinetic_energy_and_motion": "Mg 100%"}, {"frequency_cm-1": 338, "symmetry": "Eu", "allowed_in": "infrared", "gruneisen_parameter": 0.88, "slope_cm-1_per_GPa": 2.8, "kinetic_energy_and_motion": "Mg 90%"}, {"frequency_cm-1": 389, "symmetry": "B1g", "allowed_in": "Raman", "gruneisen_parameter": 1.19, "slope_cm-1_per_GPa": 4.4, "kinetic_energy_and_motion": "Mg 95%"}, {"frequency_cm-1": 400, "symmetry": "Eg", "allowed_in": "Raman", "gruneisen_parameter": 0.44, "slope_cm-1_per_GPa": 1.6, "kinetic_energy_and_motion": "Mg 79%"}, {"frequency_cm-1": 483, "symmetry": "A2u", "allowed_in": "infrared", "gruneisen_parameter": 1.92, "slope_cm-1_per_GPa": 8.7, "kinetic_energy_and_motion": "N 80%, Mg 19%; stretches Mg–N"}, {"frequency_cm-1": 553, "symmetry": "Eu", "allowed_in": "infrared", "gruneisen_parameter": 1.19, "slope_cm-1_per_GPa": 6.2, "kinetic_energy_and_motion": "N 79%, Mg 16%; stretches Mg–N"}, {"frequency_cm-1": 559, "symmetry": "Eg", "allowed_in": "Raman", "gruneisen_parameter": 1.34, "slope_cm-1_per_GPa": 7.0, "kinetic_energy_and_motion": "N 81%, Mg 17%; stretches Mg–N"}, {"frequency_cm-1": 582, "symmetry": "B1g", "allowed_in": "Raman", "gruneisen_parameter": 1.3, "slope_cm-1_per_GPa": 7.1, "kinetic_energy_and_motion": "N 99%; stretches Mg–N"}], "bulk_modulus_GPa": 107, "percent_change_of_axes_for_1_percent_of_volume": {"a": 0.21, "c": 0.59}}, "structure": {"origin_choice": 2, "cell": {"a": 4.173, "c": 10.054}, "sites": [["Mg", "8e", 0, 0.25, 0.0874], ["N", "4a", 0, 0.75, 0.125], ["F", "4b", 0, 0.25, 0.375]], "relaxed_in": "r²SCAN", "starting_structure": "a calculated one from the Materials Project"}, "ground_state": {"method": "r²SCAN", "program": "dft", "energy_above_hull_meV_per_atom": 4, "magnetic_order": "none"}, "notes_on_the_results": {"notes": ["A separate calculation of its harmonic spectrum, by frozen waves, found no imaginary mode at its own wavevectors."]}, "run_times": {"this_property": ["r²SCAN relaxation in a fixed cell, 5 runs (8 atoms, 512 k-points): from 9 s (1 step) to 15 s (3 steps) on 4 vCPUs (AMD EPYC), summing to 59 s.", "r²SCAN DFPT Γ-point phonons with their ground state, 3 runs (8 atoms, 200 k-points): 10 to 11 s each on 16 vCPUs (AMD EPYC), summing to 31 s.", "Together these used 12 vCPU-minutes."]}}